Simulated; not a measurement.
{"material": "amorphous SiO₂/largely crystalline HfO₂ with an oxide layer of 75% Tc and 25% Te", "family": "dipole layers between amorphous silica and largely crystalline hafnia", "design": {"dopant": "Te", "codopant": "Tc", "share": 75}, "added_cations_1e14_per_cm2": {"Tc": 5.44, "Te": 1.81}, "method": "Learned potentials made this structure. NEP89 quenched the two films, and PET-MAD relaxed them, and then, with every mass set to 25 u, melted the middle of the stack at 5000 K, held it at 3200 K for 4.5 ps, cooled it to 1400 K in 9 ps and then to 100 K, and relaxed it. r²SCAN at 500 eV (PAW, Γ point, dipole correction) then relaxed it for up to 12 steps, towards 0.12 eV/Å. Atoms tagged 0 stayed where the potentials put them, and those tagged 2 moved as one body. The undoped stacks' and crystalline oxides' values were calculated beforehand in the DFT code, with the same PAW files. A threshold shift is the vacuum step of a blank, which is the same stack with a layer of HfO₂, less this stack's. In trials with Tc alone, no chain of bonds joined the silica to the hafnia in 8 of 11 cells. The shift of such a cell is that of two separate faces with the oxide between them, and not of a bonded gate stack.", "check_against_measurements": "This method missed its check: for six elements, differences between mean shifts were 0.32 V off, where 0.25 was allowed and predicting no change gives 0.44. That supports a large change's direction, and not its size. The other quantities are unchecked. No measured shift was compared for Tc. No measured shift was compared for Te.", "limits": "There is no silicon channel, gate metal or fixed charge, and the layer was put at the interface by hand. The potentials have no explicit long-range electrostatics. PET-MAD's energies favour large dipoles more than r²SCAN's do, so it probably exaggerates differences between layers. The slab's free faces can set its gap. The melt's height is fixed by an assumed volume for each oxide, which the added thickness mostly repeats.", "note": "This is one small glass. Its step scatters from glass to glass by 0.6 to 1.2 V, depending on the layer, so only the mean of many is a prediction. A state's shares are as the DFT code divides it among the atoms, and another division would give other shares.", "zero_of_the_shifts": "The blank only adds HfO₂ to HfO₂, which should shift nothing, yet its vacuum step lies 0.26 ± 0.05 V from that of the stack with no layer, for an unknown cause. So the zero of these shifts is unsure by about that much, and those from the blank were mostly more negative than the measured ones.", "r2SCAN": {"vacuum_step_hafnia_less_silica_eV": -0.183, "slab_gap_eV": 0.702, "highest_filled_state_shares": {"O": 0.95, "Si": 0.0, "Hf": 0.05, "Tc": 0.0, "Te": 0.0}, "lowest_empty_state_shares": {"O": 0.51, "Si": 0.0, "Hf": 0.01, "Tc": 0.48, "Te": 0.0}, "threshold_shift_V": -1.093, "largest_force_left_eV_per_angstrom": 0.702, "dopants": {"Tc": {"effective_coordination_number": 3.89, "oxygen_bond_angstrom": 1.718, "share_of_its_oxygens_on_Si": 0.04, "share_of_its_oxygens_on_Hf": 0.43}, "Te": {"effective_coordination_number": 3.72, "oxygen_bond_angstrom": 1.954, "share_of_its_oxygens_on_Si": 0.33, "share_of_its_oxygens_on_Hf": 0.17}}, "Si_O_Si_bridges": 45, "oxygens_on_one_Si": 6, "O_O_bonds": 0}, "structure_from_the_learned_potentials": {"cell_angstrom": [10.5, 10.5, 32.0], "elements": "O O O O O O Si O Si Si Si O O O O O Si Si Si O O O O O O Si Si Si O O O Si O O O O Si O O O O Si O O O O Si Si O O Si Si O O Si O O O O O Si Si Si Si O O O Si O O O Si O O Hf O O Hf Hf Hf O O O Hf O O O O Hf O O O Hf O O Hf O O O O Hf O Hf O O Hf O O O O O O Hf Hf Hf O Hf Hf O O O Hf Hf O Hf O O O Hf O Hf O O O O O O O O Hf Hf O O Hf O O Tc O O O O O Tc O Te O O O O O O Te O O O Tc O O O Tc O O O O Tc O Tc", "tags": "010001100100101110101101100111011110100001101111011100001100000110101010222211121121122122122121222111221222211122111111122211121211212121222211111111111111111111111111111111111", "positions_angstrom": [[2.609, 7.785, 8.314], [7.452, 5.153, 11.823], [5.663, 5.964, 8.531], [4.306, 8.141, 6.366], [8.296, 1.01, 6.203], [7.369, 7.887, 12.078], [8.902, 1.078, 12.026], [8.242, 5.737, 7.526], [5.286, 4.387, 8.465], [10.441, 5.179, 11.732], [10.488, 8.053, 6.48], [6.395, 3.799, 7.456], [3.458, 3.008, 11.76], [2.153, 3.563, 5.746], [5.096, 3.819, 9.954], [1.212, 9.787, 9.512], [3.66, 4.173, 10.647], [8.825, 5.439, 6.04], [1.294, 8.214, 9.128], [3.838, 4.085, 7.803], [4.741, 1.081, 10.368], [3.687, 5.79, 10.848], [0.274, 1.742, 6.036], [8.254, 2.519, 11.727], [5.498, 9.43, 12.793], [6.728, 1.001, 6.533], [0.624, 3.317, 6.28], [4.458, 10.189, 13.844], [7.769, 6.883, 9.78], [9.67, 0.387, 10.809], [6.477, 1.127, 8.161], [5.696, 0.242, 9.346], [1.456, 5.509, 12.213], [6.681, 9.896, 10.361], [7.435, 3.646, 14.047], [6.797, 8.0, 7.55], [0.915, 3.503, 9.401], [1.538, 8.068, 5.962], [9.853, 0.628, 8.231], [2.889, 5.972, 6.291], [6.051, 10.086, 6.109], [2.451, 6.599, 11.493], [0.971, 1.933, 9.784], [4.785, 4.361, 5.386], [3.558, 0.586, 12.796], [2.346, 4.073, 9.743], [4.393, 1.666, 11.878], [0.202, 0.541, 9.581], [9.567, 6.902, 5.742], [10.38, 4.348, 10.328], [6.846, 9.412, 11.913], [8.019, 6.608, 11.333], [9.976, 4.324, 5.71], [4.895, 9.647, 8.431], [7.15, 6.618, 8.344], [6.222, 2.207, 5.549], [3.712, 8.963, 14.617], [1.465, 7.398, 10.504], [7.487, 4.775, 5.277], [0.604, 3.731, 7.835], [3.409, 4.463, 6.269], [5.507, 8.925, 7.112], [6.265, 3.812, 5.835], [8.136, 3.895, 12.648], [3.074, 7.624, 12.578], [0.049, 7.833, 8.132], [9.712, 4.308, 12.879], [2.859, 7.511, 6.731], [9.615, 6.567, 11.585], [9.984, 9.557, 6.131], [7.879, 10.464, 12.601], [9.77, 0.587, 6.624], [8.83, 3.608, 24.709], [1.837, 8.859, 24.716], [7.08, 10.273, 25.194], [3.58, 1.213, 26.723], [0.093, 2.256, 22.842], [6.012, 2.384, 14.719], [1.795, 3.452, 22.605], [5.332, 2.36, 26.297], [1.664, 4.914, 21.202], [7.061, 4.724, 22.93], [3.585, 8.904, 26.674], [0.1, 0.822, 21.36], [3.421, 10.053, 23.031], [1.833, 6.137, 24.906], [7.083, 6.464, 26.718], [10.498, 4.763, 23.116], [7.082, 5.023, 25.193], [1.832, 3.609, 24.712], [3.509, 2.3, 22.888], [5.335, 3.606, 24.71], [3.581, 10.272, 25.198], [6.918, 9.236, 17.696], [8.832, 8.857, 24.712], [6.98, 5.63, 20.986], [0.083, 6.463, 26.72], [5.33, 0.886, 24.908], [7.082, 1.214, 26.719], [6.261, 9.514, 20.318], [10.378, 5.93, 21.456], [0.073, 6.798, 19.533], [8.831, 2.36, 26.294], [3.583, 3.655, 26.668], [2.771, 7.392, 21.613], [1.834, 7.608, 26.298], [1.832, 0.887, 24.908], [0.081, 1.215, 26.721], [3.584, 6.462, 26.719], [3.246, 5.226, 19.102], [0.175, 7.559, 22.588], [3.601, 4.828, 23.005], [0.082, 10.274, 25.197], [3.582, 5.023, 25.192], [8.887, 8.722, 22.575], [8.935, 4.599, 21.004], [5.375, 3.154, 22.648], [3.736, 5.759, 21.179], [3.692, 0.18, 19.38], [5.216, 0.576, 14.929], [7.16, 2.159, 22.815], [5.333, 7.609, 26.294], [1.832, 2.36, 26.296], [0.081, 8.905, 26.672], [3.424, 0.8, 21.5], [9.041, 9.897, 20.954], [7.311, 9.98, 22.974], [8.832, 0.884, 24.906], [1.858, 8.752, 22.6], [5.33, 8.857, 24.709], [7.247, 0.656, 21.331], [8.352, 6.998, 21.743], [5.333, 6.135, 24.904], [8.969, 2.827, 17.826], [7.08, 8.906, 26.669], [8.883, 1.902, 21.019], [7.082, 3.657, 26.67], [0.49, 6.67, 16.776], [0.079, 3.656, 26.667], [0.082, 5.024, 25.194], [8.833, 7.609, 26.297], [8.833, 6.136, 24.906], [0.078, 10.085, 23.043], [8.826, 3.321, 22.59], [1.718, 9.975, 21.003], [5.294, 4.269, 21.022], [2.272, 10.48, 18.396], [3.147, 6.313, 15.253], [6.394, 2.894, 16.812], [2.622, 0.323, 16.801], [3.045, 2.478, 18.436], [7.914, 1.214, 15.338], [2.304, 3.997, 18.272], [5.417, 6.83, 21.006], [4.336, 7.185, 13.974], [0.099, 1.396, 16.035], [0.74, 3.906, 18.854], [4.229, 5.224, 13.283], [4.729, 7.918, 18.485], [4.356, 3.404, 15.238], [9.967, 1.263, 13.29], [2.985, 4.451, 14.522], [9.586, 8.788, 17.807], [7.062, 4.367, 19.112], [9.642, 9.535, 15.096], [7.355, 2.897, 18.258], [6.96, 1.507, 19.19], [1.874, 8.684, 18.296], [5.672, 2.098, 12.743], [9.514, 0.699, 14.973], [1.83, 2.025, 21.065], [0.812, 0.742, 18.868], [2.161, 4.358, 16.583], [5.317, 1.414, 21.337], [6.282, 8.367, 18.985], [7.349, 6.989, 19.202], [0.339, 7.719, 18.072]]}, "structure_after_r2SCAN": {"cell_angstrom": [10.5, 10.5, 32.0], "elements": "O O O O O O Si O Si Si Si O O O O O Si Si Si O O O O O O Si Si Si O O O Si O O O O Si O O O O Si O O O O Si Si O O Si Si O O Si O O O O O Si Si Si Si O O O Si O O O Si O O Hf O O Hf Hf Hf O O O Hf O O O O Hf O O O Hf O O Hf O O O O Hf O Hf O O Hf O O O O O O Hf Hf Hf O Hf Hf O O O Hf Hf O Hf O O O Hf O Hf O O O O O O O O Hf Hf O O Hf O O Tc O O O O O Tc O Te O O O O O O Te O O O Tc O O O Tc O O O O Tc O Tc", "tags": "010001100100101110101101100111011110100001101111011100001100000110101010222211121121122122122121222111221222211122111111122211121211212121222211111111111111111111111111111111111", "positions_angstrom": [[2.609, 7.785, 8.314], [7.44, 5.125, 11.892], [5.663, 5.964, 8.531], [4.306, 8.141, 6.366], [8.296, 1.01, 6.203], [7.384, 7.863, 12.07], [8.935, 1.057, 12.085], [8.242, 5.737, 7.526], [5.286, 4.387, 8.465], [10.427, 5.112, 11.754], [10.488, 8.053, 6.48], [6.395, 3.799, 7.456], [3.446, 2.99, 11.742], [2.153, 3.563, 5.746], [5.094, 3.823, 9.953], [1.194, 9.759, 9.536], [3.659, 4.169, 10.658], [8.825, 5.439, 6.04], [1.292, 8.192, 9.138], [3.838, 4.085, 7.803], [4.802, 1.077, 10.406], [3.699, 5.778, 10.91], [0.274, 1.742, 6.036], [8.246, 2.488, 11.85], [5.514, 9.431, 12.75], [6.728, 1.001, 6.533], [0.624, 3.317, 6.28], [4.495, 10.178, 13.827], [7.759, 6.825, 9.793], [9.711, 0.465, 10.822], [6.477, 1.127, 8.161], [5.717, 0.231, 9.354], [1.438, 5.457, 12.22], [6.717, 9.869, 10.339], [7.427, 3.644, 14.155], [6.797, 8.0, 7.55], [0.94, 3.483, 9.396], [1.538, 8.068, 5.962], [9.853, 0.628, 8.231], [2.889, 5.972, 6.291], [6.051, 10.086, 6.109], [2.426, 6.563, 11.522], [1.066, 1.903, 9.712], [4.785, 4.361, 5.386], [3.58, 0.585, 12.805], [2.345, 4.12, 9.741], [4.415, 1.68, 11.908], [0.222, 0.545, 9.574], [9.567, 6.902, 5.742], [10.377, 4.241, 10.37], [6.873, 9.391, 11.896], [8.011, 6.56, 11.35], [9.976, 4.324, 5.71], [4.895, 9.647, 8.431], [7.15, 6.618, 8.344], [6.222, 2.207, 5.549], [3.737, 8.965, 14.597], [1.462, 7.348, 10.495], [7.487, 4.775, 5.277], [0.604, 3.731, 7.835], [3.409, 4.463, 6.269], [5.507, 8.925, 7.112], [6.265, 3.812, 5.835], [8.116, 3.879, 12.744], [3.009, 7.586, 12.626], [0.049, 7.833, 8.132], [9.698, 4.29, 12.936], [2.859, 7.511, 6.731], [9.609, 6.501, 11.574], [9.984, 9.557, 6.131], [7.925, 10.41, 12.6], [9.77, 0.587, 6.624], [8.282, 2.969, 25.056], [1.29, 8.22, 25.063], [6.533, 9.633, 25.541], [3.033, 0.574, 27.07], [-0.466, 1.633, 23.2], [5.99, 2.384, 14.823], [1.242, 2.839, 22.939], [4.784, 1.721, 26.644], [1.098, 4.281, 21.483], [6.514, 4.077, 23.299], [3.038, 8.265, 27.021], [-0.482, 0.227, 21.72], [2.839, 9.434, 23.342], [1.286, 5.498, 25.253], [6.536, 5.824, 27.066], [9.959, 4.144, 23.445], [6.534, 4.383, 25.54], [1.285, 2.97, 25.059], [2.968, 1.678, 23.235], [4.788, 2.967, 25.057], [3.034, 9.633, 25.545], [5.762, 8.416, 17.931], [8.284, 8.218, 25.06], [6.423, 5.0, 21.361], [-0.464, 5.824, 27.068], [4.783, 0.246, 25.256], [6.535, 0.575, 27.066], [5.696, 8.883, 20.635], [9.831, 5.27, 21.794], [-1.047, 5.883, 19.704], [8.284, 1.721, 26.641], [3.036, 3.016, 27.015], [2.195, 6.77, 21.958], [1.287, 6.969, 26.646], [1.285, 0.248, 25.255], [-0.466, 0.576, 27.068], [3.036, 5.822, 27.066], [2.974, 4.57, 19.5], [-0.376, 6.939, 22.847], [3.026, 4.187, 23.346], [-0.465, 9.634, 25.544], [3.035, 4.383, 25.54], [8.334, 8.084, 22.915], [8.371, 3.956, 21.39], [4.846, 2.531, 23.01], [3.212, 5.154, 21.571], [2.937, -0.207, 19.663], [5.271, 0.548, 14.914], [6.599, 1.504, 23.167], [4.786, 6.97, 26.642], [1.285, 1.72, 26.644], [-0.466, 8.266, 27.019], [2.897, 0.218, 21.864], [8.498, 9.266, 21.296], [6.757, 9.344, 23.293], [8.285, 0.245, 25.253], [1.3, 8.123, 22.947], [4.783, 8.218, 25.057], [6.688, 0.019, 21.666], [7.782, 6.381, 22.069], [4.786, 5.495, 25.251], [8.625, 2.104, 18.317], [6.532, 8.266, 27.016], [8.313, 1.279, 21.37], [6.535, 3.017, 27.018], [-0.342, 6.155, 17.011], [-0.468, 3.017, 27.015], [-0.466, 4.385, 25.541], [8.285, 6.97, 26.644], [8.286, 5.497, 25.254], [-0.435, 9.45, 23.363], [8.254, 2.685, 22.964], [1.174, 9.306, 21.211], [4.776, 3.646, 21.381], [1.42, 9.662, 19.098], [3.188, 6.376, 15.329], [6.216, 2.364, 17.003], [1.642, -0.862, 17.437], [2.658, 2.078, 18.17], [8.009, 1.255, 15.351], [2.08, 3.655, 18.297], [4.886, 6.217, 21.577], [4.319, 7.188, 13.977], [0.185, 1.638, 16.083], [0.46, 3.61, 18.722], [4.161, 5.209, 13.375], [3.722, 7.321, 19.3], [4.386, 3.472, 15.357], [10.023, 1.2, 13.349], [2.976, 4.503, 14.7], [8.64, 8.088, 18.156], [6.614, 3.65, 19.465], [9.81, 9.657, 15.401], [6.975, 2.225, 18.574], [6.446, 0.818, 19.415], [0.856, 7.816, 19.056], [5.65, 2.149, 12.817], [9.635, 0.794, 15.091], [1.27, 1.396, 21.427], [0.084, 0.201, 19.327], [2.226, 4.506, 16.752], [4.771, 0.802, 21.64], [5.385, 7.683, 19.394], [6.448, 6.287, 19.489], [-0.636, 6.989, 18.434]]}, "run_times": ["melt and quench of 2 cells with the learned potential PET-MAD, 64 runs (177 atoms): 2,347 to 5,969 s each on 4 vCPUs (AMD EPYC, Intel Xeon).", "r²SCAN relaxation, 125 runs (177 atoms): 145 to 1,381 s each on 16 vCPUs (AMD EPYC, Intel Xeon).", "HSE06 single point, 3 runs (177 atoms): 746 to 1,164 s each on 16 vCPUs (AMD EPYC)."]}